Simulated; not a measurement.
{"material": "amorphous SiO₂/largely crystalline HfO₂ with an oxide layer of 50% In and 50% Zr", "family": "dipole layers between amorphous silica and largely crystalline hafnia", "design": {"dopant": "Zr", "codopant": "In", "share": 50}, "added_cations_1e14_per_cm2": {"In": 3.63, "Zr": 3.63}, "method": "Learned potentials made this structure. NEP89 quenched the two films, and PET-MAD relaxed them, and then, with every mass set to 25 u, melted the middle of the stack at 5000 K, held it at 3200 K for 4.5 ps, cooled it to 1400 K in 9 ps and then to 100 K, and relaxed it. r²SCAN at 500 eV (PAW, Γ point, dipole correction) then relaxed it for up to 12 steps, towards 0.12 eV/Å. Atoms tagged 0 stayed where the potentials put them, and those tagged 2 moved as one body. The undoped stacks' and crystalline oxides' values were calculated beforehand in the DFT code, with the same PAW files. A threshold shift is the vacuum step of a blank, which is the same stack with a layer of HfO₂, less this stack's.", "check_against_measurements": "This method missed its check: for six elements, differences between mean shifts were 0.32 V off, where 0.25 was allowed and predicting no change gives 0.44. That supports a large change's direction, and not its size. The other quantities are unchecked. No measured shift was compared for In. No measured shift was compared for Zr.", "limits": "There is no silicon channel, gate metal or fixed charge, and the layer was put at the interface by hand. The potentials have no explicit long-range electrostatics. PET-MAD's energies favour large dipoles more than r²SCAN's do, so it probably exaggerates differences between layers. The slab's free faces can set its gap. The melt's height is fixed by an assumed volume for each oxide, which the added thickness mostly repeats.", "note": "This is one small glass. Its step scatters from glass to glass by 0.6 to 1.2 V, depending on the layer, so only the mean of many is a prediction. A state's shares are as the DFT code divides it among the atoms, and another division would give other shares.", "zero_of_the_shifts": "The blank only adds HfO₂ to HfO₂, which should shift nothing, yet its vacuum step lies 0.26 ± 0.05 V from that of the stack with no layer, for an unknown cause. So the zero of these shifts is unsure by about that much, and those from the blank were mostly more negative than the measured ones. This layer's mean shift is negative from the blank and positive from the stack with no layer, so the calculation doesn't show which way it moves a threshold.", "threshold_shift_of_all_cells_V": {"mean": -0.121, "standard_error": 0.066, "cells": 128, "mean_from_the_stack_with_no_layer": 0.144}, "r2SCAN": {"vacuum_step_hafnia_less_silica_eV": -1.523, "slab_gap_eV": 3.548, "highest_filled_state_shares": {"O": 0.93, "Si": 0.0, "Hf": 0.0, "In": 0.03, "Zr": 0.04}, "lowest_empty_state_shares": {"O": 0.55, "Si": 0.02, "Hf": 0.06, "In": 0.32, "Zr": 0.05}, "threshold_shift_V": -0.122, "largest_force_left_eV_per_angstrom": 0.429, "dopants": {"In": {"effective_coordination_number": 4.36, "oxygen_bond_angstrom": 2.091, "share_of_its_oxygens_on_Si": 0.29, "share_of_its_oxygens_on_Hf": 0.5}, "Zr": {"effective_coordination_number": 4.9, "oxygen_bond_angstrom": 2.071, "share_of_its_oxygens_on_Si": 0.11, "share_of_its_oxygens_on_Hf": 0.68}}, "Si_O_Si_bridges": 45, "oxygens_on_one_Si": 6, "O_O_bonds": 0}, "structure_from_the_learned_potentials": {"cell_angstrom": [10.5, 10.5, 29.0], "elements": "O O O O O O Si Si Si O O O Si O Si Si Si Si O O O O O Si O O O Si O O Si O O O Si O O O Si O O Si O O O O O Si Si O Si O O O O O Si O O Si O Si O Si Si Si O O Si O O O O Hf Hf O Hf Hf O O Hf O O O Hf O O O O O O O Hf O Hf O O O O O Hf Hf O O O Hf Hf Hf O Hf O Hf O O O Hf O Hf O O O O O Hf O O O O O Hf O O Hf O Hf O O O Hf O O Hf Hf O O O O In O In O Zr Zr O O Zr O O O In O O In O Zr O", "tags": "1100110000001101000110000111010110110110110000010000101110000101010101111222211212222121212221212122212221121111211212122121111222121111111122121111111111111111111111", "positions_angstrom": [[8.92, 7.056, 12.479], [2.837, 5.201, 10.362], [2.245, 6.961, 6.058], [9.739, 0.756, 5.271], [0.591, 1.039, 11.133], [6.806, 10.423, 10.612], [4.377, 3.445, 6.839], [8.325, 4.834, 6.619], [2.793, 5.748, 6.986], [3.972, 4.904, 6.207], [1.731, 2.239, 8.909], [9.006, 8.667, 5.599], [3.885, 0.011, 11.805], [4.894, 9.378, 12.445], [6.05, 4.673, 8.847], [7.425, 0.395, 12.058], [5.438, 9.182, 6.675], [8.047, 7.608, 6.396], [8.058, 1.578, 7.042], [2.775, 4.799, 13.0], [5.463, 1.04, 16.478], [2.16, 9.079, 7.808], [0.265, 2.458, 6.848], [9.608, 6.411, 8.63], [4.755, 3.789, 8.399], [7.119, 3.811, 9.856], [9.841, 8.214, 14.56], [0.955, 9.982, 11.298], [3.973, 8.956, 6.0], [8.833, 4.352, 11.878], [6.451, 1.424, 6.919], [8.249, 9.616, 12.668], [0.628, 5.809, 11.844], [10.213, 9.863, 7.478], [9.525, 5.822, 11.66], [9.729, 2.893, 9.856], [1.187, 9.284, 5.401], [5.455, 5.917, 9.666], [1.932, 4.87, 11.65], [9.506, 5.06, 7.732], [9.218, 6.099, 10.116], [9.398, 8.5, 13.051], [5.422, 9.258, 8.318], [1.712, 4.614, 7.458], [3.032, 2.526, 6.725], [6.487, 8.022, 6.269], [5.645, 2.652, 6.207], [3.872, 6.332, 9.85], [9.346, 2.083, 6.182], [3.34, 6.514, 8.298], [2.411, 8.58, 6.272], [6.914, 4.845, 7.466], [8.098, 1.915, 11.695], [8.411, 7.38, 8.005], [0.472, 9.361, 9.919], [6.817, 0.959, 13.502], [0.743, 2.371, 10.242], [0.404, 7.352, 8.401], [8.251, 6.157, 5.682], [1.647, 2.975, 7.48], [6.047, 0.08, 6.116], [4.431, 7.793, 12.604], [5.942, 1.275, 8.452], [8.382, 3.254, 10.728], [10.173, 9.781, 5.857], [5.645, 0.004, 9.412], [8.738, 3.546, 5.698], [4.324, 0.313, 10.265], [0.667, 8.96, 8.422], [8.556, 1.16, 15.79], [0.205, 9.163, 12.423], [1.413, 3.35, 11.348], [5.312, 4.276, 20.056], [1.877, 4.433, 22.197], [8.874, 4.426, 22.203], [0.125, 0.291, 21.905], [0.131, 7.016, 23.298], [10.05, 7.763, 19.73], [3.765, 9.144, 17.9], [7.128, 5.542, 21.918], [9.056, 10.416, 18.22], [7.128, 0.293, 21.912], [5.38, 5.872, 23.729], [0.11, 3.013, 21.714], [3.627, 1.763, 23.298], [8.484, 6.92, 18.902], [1.875, 0.623, 23.715], [7.164, 4.245, 14.1], [5.374, 3.061, 23.682], [2.171, 9.302, 19.978], [1.886, 8.316, 23.661], [3.644, 8.265, 21.71], [0.122, 1.764, 23.297], [8.916, 4.179, 19.894], [3.635, 7.018, 23.297], [7.365, 6.12, 16.635], [8.881, 8.313, 23.675], [5.713, 7.26, 18.75], [1.881, 5.876, 23.721], [1.869, 3.063, 23.664], [5.381, 9.678, 22.193], [1.717, 5.465, 18.11], [8.877, 0.618, 23.723], [3.63, 0.293, 21.903], [5.385, 8.314, 23.673], [7.088, 2.983, 19.649], [5.224, 0.141, 18.351], [5.38, 4.427, 22.206], [3.604, 3.921, 17.886], [3.452, 2.741, 19.622], [1.869, 4.072, 19.999], [5.207, 5.396, 18.115], [5.372, 0.618, 23.721], [5.444, 1.758, 19.523], [1.857, 9.399, 16.256], [7.124, 1.764, 23.305], [8.825, 8.891, 16.776], [8.876, 9.677, 22.196], [4.522, 3.503, 14.718], [8.884, 5.871, 23.727], [3.635, 3.014, 21.717], [9.084, 9.593, 20.041], [3.632, 5.54, 21.913], [1.918, 10.314, 18.245], [0.262, 1.034, 17.685], [8.719, 1.742, 19.197], [1.732, 1.513, 19.788], [8.868, 3.061, 23.681], [7.123, 3.011, 21.72], [1.879, 9.682, 22.19], [5.175, 9.546, 20.088], [0.127, 5.539, 21.912], [3.859, 8.057, 19.669], [2.015, 2.387, 15.484], [0.117, 2.708, 19.57], [8.992, 3.721, 16.085], [0.245, 8.964, 18.233], [7.08, 10.037, 18.084], [7.17, 7.885, 17.449], [2.105, 6.849, 16.562], [0.125, 8.264, 21.712], [7.133, 7.018, 23.304], [0.274, 8.061, 16.283], [7.134, 8.262, 21.715], [0.406, 3.751, 17.843], [5.849, 8.708, 15.998], [1.065, 6.573, 19.537], [3.959, 2.462, 16.347], [2.48, 9.753, 11.641], [5.486, 5.32, 14.445], [3.484, 6.234, 18.883], [8.759, 5.033, 17.617], [3.637, 8.002, 15.907], [3.748, 1.31, 12.697], [4.678, 6.169, 16.249], [10.495, 2.372, 16.023], [10.343, 6.235, 17.127], [6.832, 4.044, 18.004], [3.86, 7.424, 11.067], [2.849, 2.861, 13.592], [5.575, 6.75, 13.006], [10.156, 2.552, 14.068], [6.867, 10.443, 15.394], [3.401, 1.251, 18.05], [8.18, 2.682, 14.175], [3.446, 7.859, 13.945]]}, "structure_after_r2SCAN": {"cell_angstrom": [10.5, 10.5, 29.0], "elements": "O O O O O O Si Si Si O O O Si O Si Si Si Si O O O O O Si O O O Si O O Si O O O Si O O O Si O O Si O O O O O Si Si O Si O O O O O Si O O Si O Si O Si Si Si O O Si O O O O Hf Hf O Hf Hf O O Hf O O O Hf O O O O O O O Hf O Hf O O O O O Hf Hf O O O Hf Hf Hf O Hf O Hf O O O Hf O Hf O O O O O Hf O O O O O Hf O O Hf O Hf O O O Hf O O Hf Hf O O O O In O In O Zr Zr O O Zr O O O In O O In O Zr O", "tags": "1100110000001101000110000111010110110110110000010000101110000101010101111222211212222121212221212122212221121111211212122121111222121111111122121111111111111111111111", "positions_angstrom": [[8.744, 7.085, 12.34], [2.775, 5.266, 10.359], [2.245, 6.961, 6.058], [9.739, 0.756, 5.271], [0.579, 1.085, 11.15], [6.72, 10.342, 10.536], [4.377, 3.445, 6.839], [8.325, 4.834, 6.619], [2.793, 5.748, 6.986], [3.972, 4.904, 6.207], [1.731, 2.239, 8.909], [9.006, 8.667, 5.599], [3.814, -0.007, 11.8], [4.761, 9.368, 12.563], [6.05, 4.673, 8.847], [7.3, 0.429, 11.931], [5.438, 9.182, 6.675], [8.047, 7.608, 6.396], [8.058, 1.578, 7.042], [2.729, 4.894, 12.975], [4.655, 0.721, 16.184], [2.16, 9.079, 7.808], [0.265, 2.458, 6.848], [9.608, 6.411, 8.63], [4.755, 3.789, 8.399], [7.104, 3.829, 9.846], [9.507, 8.225, 14.437], [0.879, 10.016, 11.314], [3.973, 8.956, 6.0], [8.838, 4.335, 11.851], [6.451, 1.424, 6.919], [8.081, 9.669, 12.587], [0.551, 5.869, 11.889], [10.213, 9.863, 7.478], [9.45, 5.82, 11.644], [9.704, 2.89, 9.836], [1.187, 9.284, 5.401], [5.435, 5.905, 9.676], [1.858, 4.946, 11.637], [9.506, 5.06, 7.732], [9.207, 6.062, 10.087], [9.192, 8.536, 12.914], [5.422, 9.258, 8.318], [1.712, 4.614, 7.458], [3.032, 2.526, 6.725], [6.487, 8.022, 6.269], [5.645, 2.652, 6.207], [3.863, 6.347, 9.841], [9.346, 2.083, 6.182], [3.34, 6.514, 8.298], [2.411, 8.58, 6.272], [6.914, 4.845, 7.466], [7.983, 1.883, 11.563], [8.411, 7.38, 8.005], [0.496, 9.411, 9.901], [6.468, 0.932, 13.275], [0.719, 2.4, 10.231], [0.404, 7.352, 8.401], [8.251, 6.157, 5.682], [1.647, 2.975, 7.48], [6.047, 0.08, 6.116], [4.27, 7.765, 12.612], [5.942, 1.275, 8.452], [8.351, 3.247, 10.719], [10.173, 9.781, 5.857], [5.578, -0.0, 9.379], [8.738, 3.546, 5.698], [4.248, 0.239, 10.25], [0.667, 8.96, 8.422], [7.541, 0.837, 15.906], [0.042, 9.182, 12.361], [1.368, 3.416, 11.323], [4.651, 4.177, 19.888], [1.19, 4.364, 21.992], [8.187, 4.358, 21.998], [-0.562, 0.222, 21.7], [-0.556, 6.947, 23.093], [9.31, 7.816, 19.524], [3.157, 9.037, 17.712], [6.442, 5.473, 21.713], [8.313, 10.414, 17.727], [6.442, 0.224, 21.707], [4.693, 5.804, 23.524], [-0.577, 2.944, 21.509], [2.94, 1.694, 23.093], [7.857, 6.793, 18.633], [1.188, 0.554, 23.51], [6.891, 4.159, 13.735], [4.687, 2.992, 23.477], [1.496, 9.212, 19.744], [1.199, 8.247, 23.456], [2.958, 8.196, 21.504], [-0.565, 1.696, 23.092], [8.258, 4.104, 19.709], [2.948, 6.949, 23.092], [6.888, 6.012, 16.261], [8.194, 8.245, 23.47], [5.078, 7.153, 18.598], [1.194, 5.808, 23.516], [1.182, 2.994, 23.459], [4.694, 9.609, 21.988], [1.076, 5.389, 17.964], [8.19, 0.549, 23.518], [2.943, 0.224, 21.698], [4.698, 8.246, 23.468], [6.446, 2.915, 19.434], [4.6, 0.018, 18.14], [4.693, 4.358, 22.001], [2.924, 3.835, 17.751], [2.739, 2.625, 19.449], [1.208, 4.001, 19.838], [4.499, 5.311, 18.061], [4.685, 0.549, 23.516], [4.822, 1.71, 19.21], [1.31, 9.254, 16.085], [6.438, 1.695, 23.1], [8.195, 8.672, 16.547], [8.189, 9.608, 21.991], [4.517, 3.441, 14.841], [8.197, 5.802, 23.522], [2.948, 2.945, 21.512], [8.38, 9.583, 19.795], [2.946, 5.471, 21.708], [1.277, 10.196, 17.985], [-0.326, 0.943, 17.222], [8.072, 1.698, 18.895], [1.0, 1.434, 19.551], [8.181, 2.992, 23.476], [6.436, 2.942, 21.515], [1.192, 9.613, 21.984], [4.489, 9.506, 19.908], [-0.56, 5.47, 21.707], [3.207, 7.998, 19.483], [1.687, 2.589, 15.169], [-0.593, 2.643, 19.411], [8.422, 3.454, 16.055], [-0.445, 8.971, 18.004], [6.394, 9.772, 17.928], [6.54, 7.754, 17.223], [1.54, 6.719, 16.423], [-0.562, 8.195, 21.507], [6.446, 6.949, 23.099], [-0.285, 7.915, 16.18], [6.448, 8.194, 21.51], [-0.171, 3.679, 17.712], [5.219, 8.488, 15.753], [0.268, 6.537, 19.246], [3.493, 2.418, 16.266], [2.386, 9.774, 11.724], [5.504, 5.39, 14.604], [2.796, 6.145, 18.831], [8.185, 4.95, 17.455], [3.079, 7.872, 15.732], [3.74, 1.343, 12.625], [4.135, 6.072, 16.179], [10.28, 2.444, 15.842], [9.753, 6.018, 16.789], [6.195, 4.057, 17.829], [3.846, 7.474, 11.019], [2.996, 2.974, 13.449], [5.418, 6.78, 13.101], [9.508, 2.168, 14.114], [6.028, 10.228, 14.974], [2.736, 1.167, 17.874], [7.58, 2.534, 14.375], [3.089, 7.783, 13.77]]}, "run_times": ["melt and quench of 2 cells with the learned potential PET-MAD, 64 runs (166 atoms): 2,356 to 4,833 s each on 4 vCPUs (AMD EPYC, Intel Xeon).", "r²SCAN relaxation, 128 runs (166 atoms): 92 to 1,070 s each on 16 vCPUs (AMD EPYC, Intel Xeon).", "HSE06 single point, 4 runs (166 atoms): 469 to 972 s each on 16 vCPUs (AMD EPYC, Intel Xeon)."]}